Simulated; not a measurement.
{"formula": "CsMnICl2", "space_group": "R-3m", "property": "Bader charges", "method": {"name": "r²SCAN+U+rVV10 (U = 1.7 eV on Mn), with Bader's analysis of the density", "program": "our DFT code", "known_error": "In our tests on over 100 crystals, our DFT code's and VASP's mean charges of an element differed by 0.01 e in the median, and by about 0.3 e at most, in perchlorates, where our DFT code's match a calculation with all the electrons."}, "notes": ["Sites are numbered by element in the order of the structure's list, and are given only where an element's atoms differ by 0.05 e or more.", "A Bader charge is not an oxidation state: in a salt it's usually smaller, and in an alloy it also counts how the atoms share the space.", "Our own script averages the atoms' charges, and gives any maximum of the density on a bond between two like atoms of a non-metal or metalloid to those atoms.", "The values leave out spin–orbit coupling.", "The remaining notes are on the crystal's structure and ground state.", "In our tests on five chlorides and bromides, the gap in r²SCAN with a U was up to 1.5 eV too narrow.", "With spin–orbit coupling a gap in r²SCAN+U+rVV10 is usually too narrow, so it needn't be nearer the real one than the gap without.", "r²SCAN+U+rVV10 can choose the wrong magnetic order, or give one to a crystal that really has none."], "caution": "The crystal's structure or ground state is in some doubt; see the notes after the results.", "structure": {"cell": {"a": 7.773, "c": 28.723}, "sites": [["Cs", "3a", 0, 0, 0], ["Cs", "6c", 0, 0, 0.2146], ["Mn", "3b", 0, 0, 0.5], ["Mn", "6c", 0, 0, 0.3939], ["I", "9e", 0.5, 0, 0], ["Cl", "18h", 0.1508, 0.8492, 0.5533]], "relaxed_in": "r²SCAN+U+rVV10 (U = 1.7 eV on Mn)", "starting_structure": "a calculated one, made by putting other elements into a structure from the Materials Project or the Crystallography Open Database and relaxing it with the learned potential PET-OMat"}, "values": {"mean_charges_e": {"Cs": 0.88, "Mn": 1.36, "I": -0.69, "Cl": -0.78}, "charges_of_unlike_sites_e": {"Mn1": 1.43, "Mn2": 1.33}, "mean_basin_volumes_Å3": {"Cs": 41.1, "Mn": 11.6, "I": 44.7, "Cl": 34.4}}, "ground_state": {"method": "r²SCAN+U+rVV10", "program": "our DFT code", "energy_above_hull_meV_per_atom": 53, "magnetic_order": "antiferromagnetic"}, "notes_on_the_results": {"notes": ["The remaining notes are on the crystal's structure and ground state.", "The ground state's band edges weren't searched for again with spin–orbit coupling, so its gap with that may be too wide."]}, "run_times": {"this_property": ["Our DFT code, r²SCAN+U+rVV10 single point with Bader charges (30 atoms, 49 k-points, spin-polarised): 52 s on 16 vCPUs (Intel Xeon)."]}}